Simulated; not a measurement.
{"formula": "Sc2CrH6", "space_group": "Fm-3m", "property": "relaxed structure and formation energy", "method": {"name": "r²SCAN", "program": "dft", "known_error": "On compounds other than oxides and halides in our tests, it missed measured formation enthalpies by 0.06 eV per atom and volumes by 1.6% on average. Its competing phases and elements may have used any of our builds. Put on one zero, their energies agreed within 0.13 meV per atom in nine of ten, but about one magnetic run in fifty ended in another state."}, "notes": ["A learned potential took the relaxation's first steps, and DFT finished it. No distortion of lower symmetry was looked for, except any that an order of spins or orbitals brings, so the crystal may be unstable against one.", "The hull is built from a list of measured and predicted phases of these elements, in the same method. Most of those were relaxed by a learned potential and then loosely by DFT, which in a few left the potential's cell as it was.", "In our tests the cohesive energies of 22 transition metals missed by 0.4 eV per atom on average, and a compound carries its elements' errors in proportion.", "The formation energy leaves out zero-point energy, which matters with so much hydrogen.", "Our list of phases has no other structure of this formula, so none was compared.", "r²SCAN puts the magnetic metals Cr, Fe and Co too low in energy beside many of their compounds, so this crystal's energy above the hull may be too high."], "values": {"formation_energy_eV_per_atom": -0.522, "energy_above_hull_meV_per_atom": 13, "cohesive_energy_eV_per_atom": 3.36, "band_gap_eV": 0.75, "gap_is_direct": false, "least_direct_gap_eV": 0.82, "density_g_per_cm3": 3.51, "volume_Å3_per_atom": 7.77, "magnetic_order": "none", "dimensions_of_bonding": 3, "is_polar": false, "nearest_neighbours_Å": {"Cr–H": 1.68, "Sc–H": 2.31}, "neighbours": {"Sc": "12 H at 2.31 Å, 4 Cr at 2.83 Å and 6 Sc at 3.27 Å [ScH₁₂ cuboctahedron]", "Cr": "6 H at 1.68 Å and 8 Sc at 2.83 Å [CrH₆ octahedron]", "H": "1 Cr at 1.68 Å and 4 Sc at 2.31 Å"}, "lowest_mixture_of_other_formulas": [{"formula": "ScH3", "space_group": "P6_3cm", "share_of_atoms": 0.889, "formation_energy_eV_per_atom": -0.602, "structure_is_by_analogy": true}, {"formula": "Cr", "share_of_atoms": 0.111}], "energy_above_that_mixture_meV_per_atom": 13}, "structure": {"cell": {"a": 6.539}, "sites": [["Sc", "8c", 0.25, 0.25, 0.25], ["Cr", "4a", 0, 0, 0], ["H", "24e", 0.2563, 0, 0]], "relaxed_in": "r²SCAN", "before_relaxation": {"source": "a calculated one from the Alexandria database", "space_group": "Fm-3m", "cell": {"a": 6.529}, "sites": [["Sc", "8c", 0.25, 0.25, 0.25], ["Cr", "4a", 0, 0, 0], ["H", "24e", 0.2586, 0, 0]]}}, "notes_on_the_results": {"notes": ["Through its 12 H, Sc shares faces with 6 Sc and 4 Cr, and corners with 12 Sc. Through its 6 H, Cr shares faces with 8 Sc.", "The formation energy is relative to hcp Sc (ferromagnetic in r²SCAN, unlike the real metal; the moments lower that metal by about 40 meV per Sc atom), antiferromagnetic bcc Cr and H₂ molecules.", "The relaxed crystal is itself among the listed phases, one from Alexandria.", "No moments survive from a start with parallel spins.", "The band gap is indirect, from W to X. The least direct gap lies at X.", "At its size, the gap in r²SCAN is typically 20 to 40% too narrow, by our tests, and can be under half the real one."]}, "run_times": {"relaxation_and_ground_state": ["The learned potential PET-OMat, first guess at the structure, which DFT may not use (9 atoms): 7 s on 4 vCPUs (AMD EPYC).", "r²SCAN single point, 2 runs (9 atoms): 6 s (5×5×5 k-mesh, spin-polarised) and 6 s (8×8×8 k-mesh) on 4 vCPUs (Intel Xeon).", "r²SCAN relaxation (9 atoms, 5×5×5 k-mesh, 6 steps): 6 s on 4 vCPUs (Intel Xeon).", "r²SCAN single point with band energies, 2 runs (9 atoms, 7×7×7 k-mesh): 5 s (bands at 6 k-points) and 6 s (bands at 72 k-points) on 4 vCPUs (Intel Xeon).", "Together these used 2.4 vCPU-minutes."]}}